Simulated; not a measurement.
{"formula": "Pd8Au2Sn", "space_group": "C2/m", "property": "Mössbauer parameters", "of": {"nucleus": "119Sn"}, "method": {"name": "r²SCAN", "program": "dft", "known_error": "In our tests its isomer shifts missed 27 measured ones by 0.12 mm/s on average, and its splittings were typically a quarter off, and too large for tin(II)."}, "notes": ["The parameters are for atoms at rest. Velocities are for the γ ray of 23.87 keV. The splitting has the sign of eQVzz, for the excited level's tabulated quadrupole moment Q of −132 mb (Stone, IAEA, INDC(NDS)-0833, 2021).", "The isomer shift is against CaSnO₃ or SnO₂, from the density at the nucleus by a straight line that is fitted to the measured shifts of 27 sites. How well it ranks similar crystals hasn't been tested.", "Spin–orbit coupling is left out, which can move the gradients at and beside Au and Sn. In our tests it moved some heavy elements' by next to nothing, and Bi's in Bi₂Se₃ by over half."], "values": {"sites": {"Sn": {"isomer_shift_mm_per_s": 1.42, "quadrupole_splitting_mm_per_s": -0.22, "Vzz_1e21_V_per_m2": 2.62, "asymmetry": 0.39, "Vzz_axis": "along b"}}}, "structure": {"cell": {"a": 14.253, "b": 4.02, "c": 6.27, "beta": 105.4}, "sites": [["Pd", "4i", 0.0893, 0, 0.451], ["Pd", "4i", 0.1798, 0, 0.9084], ["Pd", "4i", 0.3647, 0, 0.8224], ["Pd", "4i", 0.4557, 0, 0.2743], ["Au", "4i", 0.2741, 0, 0.361], ["Sn", "2a", 0, 0, 0]], "relaxed_in": "r²SCAN", "starting_structure": "a guess, made by putting other elements into another crystal's structure, and relaxing or resizing it with learned potentials"}, "ground_state": {"method": "r²SCAN", "program": "dft", "energy_above_hull_meV_per_atom": 0, "magnetic_order": "none"}, "notes_on_the_results": {"notes": ["At Sn, a coarser mesh of k-points changes the quadrupole splitting by 0.01 mm/s.", "By Löwdin's projections, Sn's valence shell holds 1.31 s and 2.52 p electrons, of which the p orbital along the axis of Vzz holds 0.81 electrons, and the two across it 0.85 each on average. These counts move charge from anions to cations, so they compare only between sites with like neighbours, and to about 0.03 electron. In our tests an imbalance of under 0.2 electron followed the gradient poorly. In a few test crystals an s electron was worth about +3.6 mm/s of shift, and a p electron −0.4."]}, "run_times": {"this_property": ["r²SCAN single point with electric field gradients, 2 runs (11 atoms): 18 s (576 k-points) and 37 s (1,250 k-points) on 16 vCPUs (AMD EPYC).", "r²SCAN single point (11 atoms, 576 k-points): 32 s on 16 vCPUs (AMD EPYC).", "Together these used 23 vCPU-minutes."]}}